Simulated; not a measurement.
{"formula": "Mg8Ni2Pt", "space_group": "C2/m", "property": "plasma frequency and Fermi velocity", "method": {"name": "r²SCAN", "program": "The DFT code and BoltzTraP2 26.3.1", "known_error": "In our tests on 28 metals, its plasma frequencies missed the measured ones by 13% in the median and were mostly too high, most of all in the magnets Fe and FeSn, at 1.7 and 2.6 times the measured."}, "notes": ["BoltzTraP2 interpolated the bands from 7352 irreducible k-points. The sums over the Fermi surface are at 300 K, without spin–orbit coupling. The plasma frequency is Drude's, unscreened. All electrons are taken to have one mean free path λ, which isn't calculated. Correlations that make electrons heavier are left out."], "structure": {"cell": {"a": 14.859, "b": 4.416, "c": 6.363, "beta": 110.92}, "sites": [["Mg", "4i", 0.1064, 0, 0.4492], ["Mg", "4i", 0.1696, 0, 0.9382], ["Mg", "4i", 0.3146, 0, 0.7319], ["Mg", "4i", 0.4726, 0, 0.2307], ["Ni", "4i", 0.3131, 0, 0.3217], ["Pt", "2a", 0, 0, 0]], "relaxed_in": "r²SCAN", "starting_structure": "a calculated one from the Alexandria database"}, "values": {"plasma_frequency_eV": 5.58, "rms_fermi_velocity_1e5_m_per_s": 7.39, "resistivity_times_mean_free_path_1e-16_ohm_m2": 12.3, "lowest_plasma_frequency_eV": 4.87, "highest_plasma_frequency_eV": 5.92, "resistivity_times_mean_free_path_along_best_axis_1e-16_ohm_m2": 10.9, "resistivity_times_mean_free_path_along_worst_axis_1e-16_ohm_m2": 15.9}, "ground_state": {"method": "r²SCAN", "program": "dft", "energy_above_hull_meV_per_atom": 71, "magnetic_order": "none"}, "notes_on_the_results": {"notes": ["The plasma frequency is 5.92 eV at 5° from c, 5.89 along b and 4.87 at 5° from the normal to the bc plane, with a root mean square of 5.58. On their own k-mesh, these sums have 0.39 states per eV and atom at the Fermi level.", "The resistivity times λ is 10.9 × 10⁻¹⁶ Ω m² at 4° from c, 11.1 along b and 15.9 at 4° from the normal to the bc plane, with a harmonic mean of 12.3."]}, "run_times": {"this_property": ["r²SCAN single point with band energies, 14 runs (11 atoms, 243 k-points): from 11 s (bands at 121 k-points) to 43 s (bands at 1,471 k-points) on 16 vCPUs (AMD EPYC), summing to 5.5 min.", "BoltzTraP2, band interpolation and Boltzmann transport, 4 runs (11 atoms, 6 bands): from 8 s (121 irreducible k-points) to 29 s (2,342 irreducible k-points) on 4 vCPUs (AMD EPYC), summing to 59 s.", "BoltzTraP2, band interpolation and Boltzmann transport (11 atoms, 6 bands, 7,352 irreducible k-points): 3.4 min on 32 vCPUs (AMD EPYC).", "Together these used 3.4 vCPU-hours."]}}